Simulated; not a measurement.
{"formula": "CaAgScSe3", "space_group": "Cmcm", "property": "electric field gradients and quadrupole couplings", "method": {"name": "r²SCAN", "program": "dft", "known_error": "In our tests on 74 crystals, 83 quadrupole couplings of various elements lay typically 10% from the measured ones, and within 25% four times in five, though small ones can be far off."}, "notes": ["The gradients are for atoms at rest. Vzz is the tensor's principal value of largest size. A coupling is the size of eQVzz/h, for the isotope's tabulated quadrupole moment Q (Stone, IAEA, INDC(NDS)-0833, 2021). A site's number counts its element's sites in the structure's order.", "The remaining notes are on the crystal's structure and ground state.", "r²SCAN puts Cu's and Ag's filled d levels too high, so such a compound's gap is typically 0.6 to 1.1 eV too narrow, and can close."], "values": {"sites": {"Ag": {"Vzz_1e21_V_per_m2": 4.03, "asymmetry": 0.23}, "Ca": {"Vzz_1e21_V_per_m2": 1.27, "asymmetry": 0.74, "isotope": "43Ca", "quadrupole_coupling_size_MHz": 1.25, "highest_NQR_line_MHz": 0.252}, "Sc": {"Vzz_1e21_V_per_m2": 2.41, "asymmetry": 0.06, "Vzz_axis": "along c", "isotope": "45Sc", "quadrupole_coupling_size_MHz": 12.8, "highest_NQR_line_MHz": 2.75}, "Se1": {"Vzz_1e21_V_per_m2": 5.85, "asymmetry": 0.22}, "Se2": {"Vzz_1e21_V_per_m2": 9.08, "asymmetry": 0.32}}}, "structure": {"cell": {"a": 3.975, "b": 13.295, "c": 10.426}, "sites": [["Ag", "4c", 0, 0.4731, 0.25], ["Ca", "4c", 0, 0.7611, 0.25], ["Sc", "4a", 0, 0, 0], ["Se", "4c", 0, 0.0984, 0.25], ["Se", "8f", 0, 0.3609, 0.0511]], "relaxed_in": "r²SCAN", "starting_structure": "a calculated one from the Open Quantum Materials Database"}, "ground_state": {"method": "r²SCAN", "program": "dft", "energy_above_hull_meV_per_atom": 99, "magnetic_order": "none"}, "notes_on_the_results": {"notes": ["Among the atoms of Sc, Vzz lies along 2 different directions."]}, "run_times": {"this_property": ["r²SCAN single point with electric field gradients (12 atoms, 180 k-points): 30 s on 4 vCPUs (Intel Xeon)."]}}